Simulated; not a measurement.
{"formula": "InUBr6", "space_group": "R-3", "property": "Bader charges", "method": {"name": "r²SCAN+U (U = 1 eV on uranium), with Bader's analysis of the density", "program": "our DFT code", "known_error": "In our tests on over 100 crystals, our DFT code's and VASP's mean charges of an element differed by 0.01 e in the median, and by about 0.3 e at most, in perchlorates, where our DFT code's match a calculation with all the electrons."}, "notes": ["A Bader charge is not an oxidation state: in a salt it's usually smaller, and in an alloy it also counts how the atoms share the space.", "Our own script averages the atoms' charges, and gives any maximum of the density on a bond between two like atoms of a non-metal or metalloid to those atoms.", "The values leave out spin–orbit coupling.", "The remaining notes are on the crystal's structure and ground state.", "The ground state's moments on uranium are the spins alone, without the orbital moments that spin–orbit coupling brings. The real moments on uranium, and their order, may be quite different, or they may vanish.", "In our tests on UO₂, CeO₂ and CeF₃, the gap in r²SCAN+U was about 1 to 3 eV too narrow (against the measured gaps in Chen and Kaltsoyannis, J. Phys. Chem. C 126, 11426, 2022; Lukens et al., Chemical Science, 2023; and Itoh et al., Journal of Luminescence, 2009).", "r²SCAN+U can choose the wrong magnetic order, or give one to a crystal that really has none."], "values": {"mean_charges_e": {"In": 0.83, "U": 2.29, "Br": -0.52}, "mean_basin_volumes_Å3": {"In": 30.9, "U": 18.9, "Br": 40.6}}, "structure": {"cell": {"a": 7.187, "c": 20.067}, "sites": [["In", "3a", 0, 0, 0], ["U", "3b", 0, 0, 0.5], ["Br", "18f", 0.0094, 0.3784, 0.0892]], "relaxed_in": "r²SCAN+U (U = 1 eV on uranium)", "starting_structure": "a calculated one from the Alexandria database"}, "ground_state": {"method": "r²SCAN+U", "program": "our DFT code", "energy_above_hull_meV_per_atom": 175, "magnetic_order": "antiferromagnetic"}, "run_times": {"this_property": ["Our DFT code, r²SCAN+U single point with Bader charges (16 atoms, 100 k-points, spin-polarised): 2.3 min on 16 vCPUs (Intel Xeon)."]}}